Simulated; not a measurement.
{"series": "H2O* + Br* → HBr* + OH*, on the clean faces of conductors", "what_changes": "the face", "about": "These values are gathered from the members' own records, and the series may have further members that aren't given here. A pair of members is compared in the methods that have both. The methods disagree on it if two put it in opposite orders, each by more than any stated margin, and it's otherwise too close to tell if one is within that margin. Signs are counted likewise. A percentage is null where the mean size is within the margin. Agreement between methods doesn't show that they're right.", "quantities": [{"quantity": "the reaction's energy, in eV", "methods_and_checks": ["Plane-wave PAW DFT. rev-vdW-DF2 made the structures and vibrations, from starts that learned potentials proposed, and r²SCAN+rVV10, optB88-vdW and RPBE are single points on those structures. optB88-vdW is close kin to rev-vdW-DF2, so their agreement shows little, and RPBE has no dispersion, so it binds large fragments too weakly. A star marks what is adsorbed. Each fragment is alone in its cell on a clean face, where a film that grows is crowded and rough. Energies are electronic, with no zero-point energy unless they say so. Against 9 binding energies of H, O and small molecules on Ru, Rh and Ir, derived from measurements, the mean absolute error was 0.33 eV (29% of the mean size) in rev-vdW-DF2, 0.49 (43%) in r²SCAN+rVV10, 0.33 (29%) in optB88-vdW and 0.29 (25%) in RPBE. In rev-vdW-DF2, all of them were too strong. RPBE's error is mostly that of NH₃ and two alkanes, which it binds too weakly or not at all. In rev-vdW-DF2, 7 differences between them of over 0.2 eV (0.61 on average) were 25% off, and 100% had the right sign. So rev-vdW-DF2 missed our pass mark (0.2 eV and 25%, with differences under 50% off and 85% right in sign). Trends between faces are barely tested. No measured case had a halogen, a precursor or a large ligand, or was on Mo or a compound."], "members": [{"member": "Mo(110)", "rev-vdW-DF2": 1.12, "r²SCAN+rVV10": 1.2, "optB88-vdW": 1.11, "RPBE": 1.31}, {"member": "Mo(111)", "rev-vdW-DF2": 1.43, "r²SCAN+rVV10": 1.58, "optB88-vdW": 1.39, "RPBE": 1.42}, {"member": "Mo(321)", "rev-vdW-DF2": 1.01, "r²SCAN+rVV10": 1.08, "optB88-vdW": 1.0, "RPBE": 1.11}, {"member": "Mo₃Si(110)", "rev-vdW-DF2": 0.7, "r²SCAN+rVV10": 0.75, "optB88-vdW": 0.67, "RPBE": 0.62}, {"member": "Mo₅Si₃(110)", "rev-vdW-DF2": 0.94, "r²SCAN+rVV10": 1.03, "optB88-vdW": 0.89, "RPBE": 0.85}, {"member": "W(110)", "rev-vdW-DF2": 1.18, "r²SCAN+rVV10": 1.27, "optB88-vdW": 1.14, "RPBE": 1.26}, {"member": "hexagonal MoSi₂(10-11)", "note": "Br* moves an atom of the slab by 0.8 Å, so it doesn't simply lie on the face as that was cut.", "rev-vdW-DF2": 0.42, "r²SCAN+rVV10": 0.49, "optB88-vdW": 0.32, "RPBE": 0.31}, {"member": "tetragonal MoSi₂(110)", "rev-vdW-DF2": 0.87, "r²SCAN+rVV10": 0.92, "optB88-vdW": 0.89, "RPBE": 1.0}, {"member": "tetragonal MoSi₂(112)", "rev-vdW-DF2": 0.36, "r²SCAN+rVV10": 0.44, "optB88-vdW": 0.31, "RPBE": 0.37}, {"member": "β-Mo₂N(001)", "rev-vdW-DF2": 1.55, "r²SCAN+rVV10": 1.66, "optB88-vdW": 1.51, "RPBE": 1.47}], "agreement": {"margin": 0.05, "all methods but RPBE": {"on_each_member's_sign": {"agree": 10, "disagree": 0}, "on_each_pair's_order": {"agree": 41, "disagree": 0, "too_close_to_tell": 4}}, "all methods": {"on_each_member's_sign": {"agree": 10, "disagree": 0}, "on_each_pair's_order": {"agree": 40, "disagree": 2, "too_close_to_tell": 3}}, "r²SCAN+rVV10 against rev-vdW-DF2": {"on_each_member's_sign": {"agree": 10, "disagree": 0}, "on_each_pair's_order": {"agree": 43, "disagree": 0, "too_close_to_tell": 2}, "mean_difference": 0.084, "mean_absolute_difference_as_percent_of_the_mean_size": 8.8, "mean_absolute_difference_in_changes_between_members_as_percent_of_their_mean_size": 7.0}, "optB88-vdW against rev-vdW-DF2": {"on_each_member's_sign": {"agree": 10, "disagree": 0}, "on_each_pair's_order": {"agree": 42, "disagree": 0, "too_close_to_tell": 3}, "mean_difference": -0.035, "mean_absolute_difference_as_percent_of_the_mean_size": 4.1, "mean_absolute_difference_in_changes_between_members_as_percent_of_their_mean_size": 7.6}, "RPBE against rev-vdW-DF2": {"on_each_member's_sign": {"agree": 10, "disagree": 0}, "on_each_pair's_order": {"agree": 41, "disagree": 2, "too_close_to_tell": 2}, "mean_difference": 0.014, "mean_absolute_difference_as_percent_of_the_mean_size": 9.2, "mean_absolute_difference_in_changes_between_members_as_percent_of_their_mean_size": 26.9}}}, {"quantity": "the barrier, as the rise from the reactants to the highest of them, the top and the products, in eV", "methods_and_checks": ["Plane-wave PAW DFT. rev-vdW-DF2 made the structures and vibrations, from starts that learned potentials proposed, and r²SCAN+rVV10, optB88-vdW and RPBE are single points on those structures. optB88-vdW is close kin to rev-vdW-DF2, so their agreement shows little, and RPBE has no dispersion, so it binds large fragments too weakly. A star marks what is adsorbed. Each fragment is alone in its cell on a clean face, where a film that grows is crowded and rough. Energies are electronic, with no zero-point energy unless they say so. Against 15 barriers of small molecules on Ru, Rh, Ir and NiAl, derived from measurements (three are those of functionals that match molecular beams, one of them RPBE), the mean absolute error was 0.41 eV (46% of the mean size) in rev-vdW-DF2, 0.50 (55%) in r²SCAN+rVV10, 0.35 (39%) in optB88-vdW and 0.16 (18%) in RPBE. On average rev-vdW-DF2 put the 7 from the gas 0.56 eV (77%) too low, the 5 splittings on the surface 0.29 eV (31%) too low and the 3 recombinations 0.28 eV (22%) too high. In rev-vdW-DF2, 29 differences between them of over 0.2 eV (0.87 on average) were 58% off, and 86% had the right sign. So rev-vdW-DF2 missed our pass mark (0.2 eV and 25%, with differences under 50% off and 85% right in sign). RPBE met it. Trends between faces are barely tested. No measured case had a halogen, a precursor or a large ligand, or was on Mo or a silicide."], "members": [{"member": "Mo(110)", "rev-vdW-DF2": 1.36, "r²SCAN+rVV10": 1.43, "optB88-vdW": 1.31, "RPBE": 1.45}, {"member": "Mo(111)", "note": "The saddle's mode hardly changes the reacting O–H or H–Br distance, so it's mainly another motion, such as a turn, a slide or an approach to the slab.", "rev-vdW-DF2": 1.51, "r²SCAN+rVV10": 1.67, "optB88-vdW": 1.46, "RPBE": 1.56}, {"member": "Mo(321)", "rev-vdW-DF2": 1.14, "r²SCAN+rVV10": 1.2, "optB88-vdW": 1.12, "RPBE": 1.2}, {"member": "Mo₃Si(110)", "rev-vdW-DF2": 0.73, "r²SCAN+rVV10": 0.75, "optB88-vdW": 0.72, "RPBE": 0.81}, {"member": "Mo₅Si₃(110)", "note": "On the lowest proposed path DFT couldn't converge this step's saddle, so the barrier is only an estimate, which may be too high or too low. ", "rev-vdW-DF2": 0.99, "r²SCAN+rVV10": 1.06, "optB88-vdW": 0.93, "RPBE": 0.85}, {"member": "W(110)", "rev-vdW-DF2": 1.27, "r²SCAN+rVV10": 1.41, "optB88-vdW": 1.21, "RPBE": 1.3}, {"member": "hexagonal MoSi₂(10-11)", "note": "Br* moves an atom of the slab by 0.8 Å, so it doesn't simply lie on the face as that was cut.", "rev-vdW-DF2": 0.54, "r²SCAN+rVV10": 0.6, "optB88-vdW": 0.49, "RPBE": 0.58}, {"member": "tetragonal MoSi₂(110)", "rev-vdW-DF2": 0.87, "r²SCAN+rVV10": 0.92, "optB88-vdW": 0.89, "RPBE": 1.01}, {"member": "tetragonal MoSi₂(112)", "note": "The minimum just before the top, with the reactants side by side, lies 0.18 eV below them apart, so the barrier from there is that much higher.", "rev-vdW-DF2": 0.36, "r²SCAN+rVV10": 0.44, "optB88-vdW": 0.31, "RPBE": 0.37}, {"member": "β-Mo₂N(001)", "note": "On the lowest proposed path DFT couldn't converge this step's saddle, so the barrier is only an estimate, which may be too high or too low. ", "rev-vdW-DF2": 1.55, "r²SCAN+rVV10": 1.66, "optB88-vdW": 1.51, "RPBE": 1.47}], "agreement": {"margin": 0.05, "all methods but RPBE": {"on_each_member's_sign": {"agree": 10, "disagree": 0}, "on_each_pair's_order": {"agree": 42, "disagree": 0, "too_close_to_tell": 3}}, "all methods": {"on_each_member's_sign": {"agree": 10, "disagree": 0}, "on_each_pair's_order": {"agree": 40, "disagree": 1, "too_close_to_tell": 4}}, "r²SCAN+rVV10 against rev-vdW-DF2": {"on_each_member's_sign": {"agree": 10, "disagree": 0}, "on_each_pair's_order": {"agree": 43, "disagree": 0, "too_close_to_tell": 2}, "mean_difference": 0.082, "mean_absolute_difference_as_percent_of_the_mean_size": 7.9, "mean_absolute_difference_in_changes_between_members_as_percent_of_their_mean_size": 10.0}, "optB88-vdW against rev-vdW-DF2": {"on_each_member's_sign": {"agree": 10, "disagree": 0}, "on_each_pair's_order": {"agree": 43, "disagree": 0, "too_close_to_tell": 2}, "mean_difference": -0.037, "mean_absolute_difference_as_percent_of_the_mean_size": 4.0, "mean_absolute_difference_in_changes_between_members_as_percent_of_their_mean_size": 5.7}, "RPBE against rev-vdW-DF2": {"on_each_member's_sign": {"agree": 10, "disagree": 0}, "on_each_pair's_order": {"agree": 41, "disagree": 1, "too_close_to_tell": 3}, "mean_difference": 0.028, "mean_absolute_difference_as_percent_of_the_mean_size": 7.0, "mean_absolute_difference_in_changes_between_members_as_percent_of_their_mean_size": 18.9}}}]}